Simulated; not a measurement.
{"material": "Fd-3m ScNi₂(100) on I4/mmm In(110)", "family": "joints between two conductors", "design": {"substrate": "In", "film": "ScNi2", "fit": 1}, "method": "One abrupt interface between two stoichiometric slabs in vacuum, at 0 K, with the film strained to the substrate. Each crystal was relaxed beforehand in r²SCAN+rVV10 in VASP. The learned potential PET-MAD ranked its faces and endings, and with D3 chose the arrangement, and but for a ferromagnet set the film's thinning and inner displacements and each slab's far face, which DFT holds as they are. r²SCAN+rVV10 in our DFT code (PAW, 480 eV, dipole correction) relaxed up to 6 Å on each side of the interface, and the same atoms of each slab alone, for up to three pairs of endings. The values are those of the pair with the highest work of separation less what its two cuts cost in the potential.", "check_against_measurements": {"summary": "The works were compared with published values for 30 pairs. The 6 pairs of solid elements, whose values rest on estimated surface energies, were 0.27 J/m² off (root mean square), but the 24 of a metal on a carbide, nitride or boride, mostly measured as liquid drops and then raised by 28% (the median by which the solid metals' calculated surface energies exceed their liquids' measured surface tensions), were 1.3 J/m² too high on average, and their differences hardly beat predicting none (1.15 against 1.26 J/m²). The work functions of 41 faces, nearly all of elements, were 0.31 eV off, and 0.11 eV too low on average. Works between other compounds, and the distance, are unchecked. About a fifth of the library was added after this comparison: most of its magnets, ordered alloys and semimetals, every crystal of over 24 atoms, and those with Pr, Nd or a noble gas.", "properties": {"work of separation": {"bar": "missed, with an error in a change of 1.18 J/m², against a bar of 0.45 and 1.44 for predicting no change", "least_change_taken_as_resolved": "1.45 J/m²"}, "contact potential": {"bar": "missed, with an error in a change of 0.41 eV, against a bar of 0.30 and 0.82 for predicting no change", "least_change_taken_as_resolved": "0.45 eV"}}}, "warnings": ["Nothing tests whether the two crystals would react, or whether this interface could be grown. Other faces, endings or oxygen contents can give very different values."], "caution": "Some of these results are doubtful; see the notes after them.", "substrate": {"formula": "In", "space_group": "I4/mmm", "face": "(110)", "cells_in_the_ending": 1, "outer_planes_before_relaxing": "In, In at 2.3 Å", "bare_work_function_eV": 4.12}, "film": {"formula": "ScNi2", "space_group": "Fd-3m", "face": "(100)", "cells_in_the_ending": 1, "outer_planes_before_relaxing": "Ni₂, Sc at 0.9 Å, Ni₂ at 1.7 Å, Sc at 2.6 Å", "bare_work_function_eV": 4.4}, "fit": "1 cell of ScNi₂(100) on 2 of In(110), with [01-1] along [1-10], in 22.1 Å² and 31 atoms; the film is strained by −2.4% and −3.3% in the plane and +3.0% along its normal", "values": {"work_of_separation_J_per_m2": 2.69, "shortest_distance_across_A": 2.55, "contact_potential_eV": 0.28}, "standard_errors": {}, "definitions": {"work_of_separation_J_per_m2": "The energy to part the interface into two relaxed slabs, with the film still strained.", "shortest_distance_across_A": "The shortest distance between an atom of the substrate and one of the film.", "contact_potential_eV": "The film's work function less the substrate's, on the bare faces that join."}, "search": ["the learned potential PET-MAD, with D3's dispersion, relaxed 30 placings of 3 pairs of endings, and has a work of separation of 2.78 J/m² for this one", "ScNi₂ ends, before relaxing and in one cell of its face, in Ni₂, Sc at 0.9 Å, Ni₂ at 1.7 Å, Sc at 2.6 Å"], "other_endings": ["in the same DFT with ScNi₂ ending in Ni, Sc at 0.9 Å, Ni₂ at 1.7 Å, Sc at 2.6 Å, which ranks 0.30 J/m² behind: contact potential −0.29 eV and work of separation 2.67 J/m²", "in the same DFT with ScNi₂ ending in Sc, Ni₂ at 0.9 Å, Sc at 1.7 Å, Ni₂ at 2.6 Å, which ranks 0.60 J/m² behind: contact potential −0.87 eV and work of separation 2.10 J/m²"], "bonding": "shortest distance across 2.55 Å (Ni–In, the film's atom first); contacts within 1.17 times their covalent radii and 0.7 Å of both atoms' shortest: Ni–In 31.7 per nm² at 2.55–3.07 Å, Sc–In 9.1 per nm² at 2.97 Å", "structure": {"cell_A": [[3.292, 3.322, 0.0], [-3.354, 3.322, 0.0], [0.0, 0.0, 35.84]], "symbols": "In In In In In In In In In In Sc Ni Ni Sc Ni Ni Sc Ni Ni Sc Ni Ni Sc Ni Ni Sc Ni Ni Sc Ni Ni", "substrate_atoms": 10, "positions_from_the_learned_potential_A": [[-0.06, 6.64, 6.72], [-1.71, 4.98, 9.06], [0.0, 0.0, 11.39], [-1.7, 4.98, 13.73], [-3.01, 3.0, 16.76], [-0.03, 3.32, 6.72], [1.62, 4.98, 9.06], [-0.03, 3.32, 11.39], [-1.67, 1.66, 13.71], [-0.0, 3.3, 15.7], [-1.25, 1.25, 29.12], [-0.49, 5.38, 28.27], [-2.08, 3.77, 28.28], [0.39, 2.91, 27.32], [-0.41, 0.43, 26.59], [-2.09, 2.09, 26.59], [-1.28, 4.58, 25.64], [-0.43, 2.08, 24.8], [1.22, 3.75, 24.81], [-2.93, 2.92, 23.91], [-0.44, 3.75, 23.07], [1.23, 2.09, 23.06], [-1.25, 1.25, 22.15], [-0.46, 5.4, 21.32], [-2.1, 3.75, 21.32], [0.4, 2.92, 20.39], [-0.4, 0.42, 19.59], [-2.09, 2.08, 19.6], [-1.28, 4.58, 18.59], [-0.44, 2.07, 17.88], [1.23, 3.75, 17.89]], "relaxed_positions_A": [[-0.06, 6.64, 6.72], [-1.71, 4.98, 9.06], [0.0, 0.0, 11.39], [-1.72, 5.0, 13.75], [-3.0, 2.99, 16.73], [-0.03, 3.32, 6.72], [1.62, 4.98, 9.06], [-0.03, 3.32, 11.39], [-1.69, 1.68, 13.71], [-0.01, 3.31, 15.71], [-1.25, 1.25, 29.15], [-0.48, 5.37, 28.3], [-2.07, 3.77, 28.3], [0.4, 2.91, 27.35], [-0.41, 0.42, 26.62], [-2.09, 2.08, 26.61], [-1.28, 4.57, 25.67], [-0.43, 2.08, 24.83], [1.22, 3.75, 24.83], [-2.93, 2.91, 23.94], [-0.44, 3.74, 23.08], [1.23, 2.08, 23.08], [-1.25, 1.25, 22.18], [-0.46, 5.4, 21.34], [-2.1, 3.75, 21.33], [0.4, 2.91, 20.4], [-0.4, 0.41, 19.61], [-2.08, 2.08, 19.62], [-1.28, 4.57, 18.56], [-0.43, 2.07, 17.9], [1.23, 3.75, 17.9]], "largest_force_eV_per_A": 0.027}, "notes_on_the_results": {"known_limit": "Where a line on other endings gives only their values, their warnings weren't printed. Such an ending may have a field, charge in its bands, next to no gap or rearranged atoms, as about half of those in a test of junctions did. "}, "run_times": ["structure search with the learned potential PET-MAD and D3 (31 atoms): 77 s on 16 vCPUs (Intel Xeon).", "r²SCAN+rVV10 relaxation of a slab in our DFT code, 7 runs (10 to 31 atoms): 8 to 69 s each on 16 vCPUs (AMD EPYC).", "r²SCAN+rVV10 single point of a slab in our DFT code, 7 runs (10 to 31 atoms): 14 to 104 s each on 16 vCPUs (AMD EPYC, Intel Xeon)."]}